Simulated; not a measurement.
{"formula": "Na3Bi2ScTe6", "space_group": "C2/m", "property": "spin–orbit splittings at the band edges", "method": {"name": "r²SCAN with spin–orbit coupling", "program": "dft", "known_error": "In our tests on 11 semiconductors with no atom heavier than tellurium, r²SCAN's split-off energies were typically 5% under the measured ones (in Carrier and Wei, arXiv:cond-mat/0403409), while its gaps are usually too narrow, and its spin splittings have had only one test against measurement (Sakano et al., arXiv:1205.3005)."}, "notes": ["The bands, and so the gap, were made self-consistent with spin–orbit coupling, with no atom moved.", "The crystal has an inversion, which with time reversal keeps every level twofold, so no band's spins are split.", "Coordinates of k are in the reciprocal axes of the conventional cell.", "The remaining notes are on the crystal's structure and ground state.", "Without spin–orbit coupling, the gap in r²SCAN+rVV10 of a compound of Pb, Bi or Po can be far wider than the real one, as it is in PbTe and Bi₂Te₃.", "With spin–orbit coupling a gap in r²SCAN+rVV10 is usually too narrow, so it needn't be nearer the real one than the gap without."], "values": {"r²SCAN_gap_without_the_coupling_eV": 1.74, "r²SCAN_gap_with_the_coupling_eV": 1.09, "valence_top_at": "zone-boundary point k = (0, 1, 0)", "conduction_bottom_at": "near k = (0.02, 0.02, 0.35)", "valence_spin_splitting_meV": 0, "valence_spin_splitting_coefficient_α_eV_Å": 0, "conduction_spin_splitting_meV": 0, "conduction_spin_splitting_coefficient_α_eV_Å": 0}, "structure": {"cell": {"a": 7.608, "b": 13.184, "c": 7.854, "beta": 108.87}, "sites": [["Na", "2a", 0, 0, 0], ["Na", "4g", 0, 0.3228, 0], ["Bi", "4h", 0, 0.1649, 0.5], ["Sc", "2d", 0, 0.5, 0.5], ["Te", "4i", 0.2619, 0, 0.7353], ["Te", "8j", 0.2355, 0.3414, 0.732]], "relaxed_in": "r²SCAN+rVV10", "starting_structure": "a calculated one from the Alexandria database"}, "ground_state": {"method": "r²SCAN+rVV10", "program": "dft", "energy_above_hull_meV_per_atom": 6, "magnetic_order": "none"}, "notes_on_the_results": {"notes": ["Without the coupling, neither edge is a threefold level that lies clear of the other bands, so no split-off energy is given."]}, "run_times": {"this_property": ["r²SCAN single point, 2 runs (12 atoms): 9 s (3×3×3 k-mesh) and 19 s (108 k-points) on 4 vCPUs (AMD EPYC).", "r²SCAN single point with band energies, 2 runs (12 atoms, 3×3×3 k-mesh): 10 s (bands at 70 k-points) and 11 s (bands at 52 k-points) on 16 vCPUs (Intel Xeon).", "r²SCAN single point with band energies, 2 runs (12 atoms, 3×3×3 k-mesh): 11 s (bands at 15 k-points) and 15 s (bands at 30 k-points) on 4 vCPUs (AMD EPYC).", "r²SCAN+SOC single point with band energies (12 atoms, 3×3×3 k-mesh, with a search for the band edges over many further k-points): 17 s on 16 vCPUs (Intel Xeon).", "Together these used 14 vCPU-minutes."]}}